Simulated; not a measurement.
{"formula": "RbLiS", "space_group": "P4/nmm", "property": "elastic stiffness", "method": {"name": "r²SCAN, from the stresses under strains of about 1% with the atoms relaxed, at 0 K", "program": "dft", "known_error": "In our tests of r²SCAN on semiconductors and insulators without moments, the bulk modulus was typically 6% from the measured one (167 crystals), and the shear modulus 4%, mostly too high (57)."}, "notes": ["The constants are the independent ones, in Voigt's notation, with x along a and y in the plane of a and b.", "The first three moduli are a polycrystal's, as Hill's means of Reuss's and Voigt's bounds, and they give the sound speeds and the Debye temperature. The hydrostatic bulk modulus is a single crystal's, in the limit of zero pressure. The minimum conductivity is Cahill's estimate of what vibrations alone would carry in the same solid fully disordered, at high temperature, and isn't the crystal's.", "An elastically stable crystal can still have unstable vibrations.", "The remaining notes are on the crystal's structure and ground state.", "The gap in r²SCAN is typically 20 to 30% too narrow, by our tests."], "caution": "The crystal's structure or ground state is in some doubt; see the notes after the results.", "structure": {"origin_choice": 2, "cell": {"a": 4.41, "c": 7.266}, "sites": [["Rb", "2c", 0.25, 0.25, 0.3407], ["Li", "2a", 0.75, 0.25, 0], ["S", "2c", 0.25, 0.25, 0.8247]], "relaxed_in": "r²SCAN", "starting_structure": "a measured one from the Crystallography Open Database"}, "values": {"bulk_modulus_GPa": 27.2, "shear_modulus_GPa": 16.3, "young_modulus_GPa": 40.8, "poisson_ratio": 0.25, "elastically_stable": true, "elastic_constants_GPa": {"C11": 53.1, "C12": 14.1, "C13": 17.7, "C33": 40.4, "C44": 12.6, "C66": 28.5}, "density_g_per_cm3": 2.93, "hydrostatic_bulk_modulus_GPa": 27.1, "bulk_modulus_bounds_GPa": [27.1, 27.3], "shear_modulus_bounds_GPa": [15.4, 17.2], "universal_anisotropy_index": 0.58, "bulk_over_shear_modulus": 1.66, "young_moduli_along_x_y_z_GPa": [44.5, 44.5, 31.1], "linear_compressibilities_along_x_y_z_per_TPa": [10.9, 10.9, 15.2], "longitudinal_sound_speed_km_per_s": 4.09, "transverse_sound_speed_km_per_s": 2.36, "mean_sound_speed_km_per_s": 2.62, "debye_temperature_K": 272, "minimum_lattice_thermal_conductivity_W_per_m_K": 0.6}, "ground_state": {"method": "r²SCAN", "program": "dft", "energy_above_hull_meV_per_atom": 0, "magnetic_order": "none"}, "notes_on_the_results": {"notes": ["The remaining notes are on the crystal's structure and ground state.", "Learned potentials relaxed some other structures of this formula and put them higher, and DFT didn't calculate them, so one may still be lower."]}, "run_times": {"this_property": ["r²SCAN relaxation in a fixed cell for the elastic constants, 5 runs (6 atoms, 128 k-points): from 5 s (3 steps) to 12 s (4 steps) on 4 vCPUs, summing to 40 s."]}}